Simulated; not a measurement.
{"step": "Ni(cyclo[CCHCHCHCH])(CH2CHCH2)* → Ni(CH2CHCH2)* + cyclo[CCHCHCHCH]*", "face": "NiAl(100)", "about": "Part of a network of reactions for the thermal atomic layer deposition of NiAl on itself. The slab was cut from the crystal at rev-vdW-DF2's lattice (a = 2.881 Å), and is 8.6 Å thick, with its lowest 57% of atoms held and Al outermost. In rev-vdW-DF2 its surface energy is 26% above that of the lowest face that was tried, (110), at chemical potentials midway between those of the film's equilibria with its two neighbouring solids. In rev-vdW-DF2's tests of this slab with Cl, CO and an adatom, a finer k-mesh than the energies' moved an energy of adsorption by up to 0.02 eV (1.4%), a wider cell (where the site was the same) by 0.007 eV (0.4%), and more held layers by 0.03 eV (1.9%), where the percentages are of those energies' mean size.", "method": "Plane-wave PAW DFT in our DFT code. rev-vdW-DF2 made the structures and vibrations, from starts that learned potentials proposed, and r²SCAN+rVV10, optB88-vdW and RPBE are single points on those structures. optB88-vdW is close kin to rev-vdW-DF2, so their agreement shows little, and RPBE has no dispersion, so it binds large fragments too weakly. A star marks what is adsorbed. Each fragment is alone in its cell on a clean face, where a film that grows is crowded and rough. Energies are electronic, with no zero-point energy unless they say so. The slab is Al48Ni36, with its lowest 48 atoms held, in a cell of 1.00 nm² by 25 Å, with a dipole correction. Its k-mesh is 2×2 shifted for structures and 3×3 shifted for energies, which are extrapolated from a Gaussian smearing of 0.2 eV. Each energy had a search for lower electronic states. rev-vdW-DF2's also tested for a magnet, and the other methods have spin only where it found one. Wavenumbers are with the slab held still, so by the reduced mass the stretch of a bond to one of its atoms is too low, by up to about half where that atom is much the lighter. Reactants and products are each at their lowest found, and apart, from runs that aren't among those timed here. Atoms count as bonded within 1.22 times the sum of their covalent radii plus 0.1 Å, and hollows of different stacking aren't told apart.", "search": "The learned potential PET-MAD began 32 scans, and refined the lowest, which it also tried at 24 other places. Another learned potential climbed from 32 copies of the lowest tops. DFT tried 4 of the lowest paths, and a lower one may exist. Moves between sites and conformers are taken to be faster than the step. One calculator jumped between all these structures, which is the likely cause of any warning on its trajectory's energy.", "known_errors": ["Against 15 barriers of small molecules on Ru, Rh, Ir and NiAl, derived from measurements (three are those of functionals that match molecular beams, one of them RPBE), the mean absolute error was 0.41 eV (46% of the mean size) in rev-vdW-DF2, 0.50 (55%) in r²SCAN+rVV10, 0.35 (39%) in optB88-vdW and 0.16 (18%) in RPBE. On average rev-vdW-DF2 put the 7 from the gas 0.56 eV (77%) too low, the 5 splittings on the surface 0.29 eV (31%) too low and the 3 recombinations 0.28 eV (22%) too high. In rev-vdW-DF2, 29 differences between them of over 0.2 eV (0.87 on average) were 58% off, and 86% had the right sign. So rev-vdW-DF2 missed our pass mark (0.2 eV and 25%, with differences under 50% off and 85% right in sign). RPBE met it. Trends between faces are barely tested. No measured case had a halogen, a precursor or a large ligand, or was on Mo or a silicide.", "In all 26 whole reactions that were checked against tabulated enthalpies (of metal halides, carbonyls and RuO₄), all four methods put the way from the gaseous precursor to the film too far uphill, by a mean 1.6 to 1.9 eV a molecule (47% to 57% of the mean size). Their spread doesn't show this error, and how it's shared among the steps is unknown.", "A random 162 steps were searched again on PET-MAD alone, about three times as hard and from another seed. In rev-vdW-DF2 its top was over 0.1 eV lower (about 14% of a typical barrier) in 24, and that much higher in 11. Only 10 of the lower ones were converged saddles that lead to the products, and those were at most 0.5 eV lower.", "As a test of the program alone, VASP made r²SCAN+rVV10 single points on the same structures for 1099 steps of smaller fragments without spin. Its barriers differed from our DFT code's by a mean 0.004 eV (0.6% of their mean size), and by at most 0.03."], "outcome": "The top is a saddle that was converged on DFT's forces, with a negative curvature along its mode. DFT relaxations from its two sides gave the structures before and after it. Those could stop at 0.05 eV/Å, so either may be a shelf and no true minimum.", "top_above_the_reactants_eV": {"rev-vdW-DF2": 0.58, "r²SCAN+rVV10": 0.77, "optB88-vdW": 0.42, "RPBE": 0.51, "range": "0.35 eV, 61% of their mean size (0.35 eV without RPBE)"}, "reaction_energy_eV": {"rev-vdW-DF2": -0.47, "r²SCAN+rVV10": -0.47, "optB88-vdW": -0.54, "RPBE": -0.57, "range": "0.10 eV, 20% of their mean size (0.07 eV without RPBE)", "signs": "agree"}, "rates": {"about": "By transition-state theory, at kT/h over the highest in free energy of the top and the two sides, with no tunnelling, diffusion or count of equivalent paths. Where two fragments meet, a constant is per site, and is to be multiplied by both coverages. The adsorbate's atoms vibrate harmonically on a rigid slab, with imaginary modes and those under 50 cm⁻¹ raised to that, which understates the entropy of what is loosely bound.", "°C": [200, 300, 400], "forward": {"rev-vdW-DF2_zero_point_change_to_the_top_eV": -0.01, "rev-vdW-DF2_prefactor_over_the_top_at_300_°C_per_s": "1.6e+13", "log10_rate_constant_per_s": {"rev-vdW-DF2": [7.1, 8.2, 9.0], "r²SCAN+rVV10": [5.1, 6.5, 7.6], "optB88-vdW": [8.8, 9.6, 10.2], "RPBE": [7.8, 8.8, 9.5], "range": [3.7, 3.1, 2.6], "range_without_RPBE": [3.7, 3.1, 2.6]}}, "backward": {"rev-vdW-DF2_zero_point_change_to_the_top_eV": 0.0, "rev-vdW-DF2_prefactor_over_the_top_at_300_°C_per_s": "1.2e+13", "log10_rate_constant_per_s": {"rev-vdW-DF2": [1.8, 3.8, 5.2], "r²SCAN+rVV10": [-0.2, 2.2, 3.8], "optB88-vdW": [2.8, 4.6, 5.9], "RPBE": [1.5, 3.6, 5.0], "range": [3.0, 2.4, 2.1], "range_without_RPBE": [3.0, 2.4, 2.1]}}}, "in_rev-vdW-DF2": {"apart": {"Ni(cyclo[CCHCHCHCH])(CH2CHCH2)*": "Ni to 4 Al and 1 Ni; C to 1 Al (×5); C to 2 Al", "Ni(CH2CHCH2)*": "Ni to 4 Al and 1 Ni; C to 1 Al (×2)", "cyclo[CCHCHCHCH]*": "C to 1 Al (×3)"}, "along_the_path": {"before": {"eV_against_the_top_on_the_structures_mesh": -0.27, "parting_Ni1–C10_Å": 2.02, "bonded": "Ni to 4 Al; C to 1 Al (×4)"}, "top": {"eV_against_the_top_on_the_structures_mesh": 0.0, "parting_Ni1–C10_Å": 2.79, "bonded": "Ni to 4 Al and 1 Ni; C to 1 Al (×4)"}, "after": {"eV_against_the_top_on_the_structures_mesh": -0.17, "parting_Ni1–C10_Å": 3.4, "bonded": "Ni to 4 Al and 1 Ni; C to 1 Al (×4)"}}, "at_the_top": {"bonds_to_the_slab_Å": {"Ni1–Al(s)": [2.33, 2.41, 2.42, 2.48], "Ni1–Ni(s)": [2.62], "C7–Al(s)": [2.08], "C10–Al(s)": [1.99], "C11–Al(s)": [2.27], "C17–Al(s)": [2.2]}, "own_bonds_Å": {"Ni1–C2": 2.05, "Ni1–C5": 2.07, "C2–C5": 1.4, "C5–C7": 1.48, "C10–C11": 1.44, "C11–C13": 1.45, "C13–C15": 1.38, "C10–C17": 1.45, "C15–C17": 1.45}, "bader_charge_e": -3.26, "bader_charges_e": {"Ni1": -1.06, "C2": -0.14, "C5": -0.1, "C7": -0.55, "C10": -0.59, "C11": -0.42, "C13": -0.08, "C15": -0.1, "C17": -0.45}, "work_function_eV": {"clean": 4.22, "with_it": 3.92}, "d_band_centre_of_the_bonded_atoms_when_clean_eV": -1.98, "largest_move_of_a_slab_atom_Å": 0.24, "wavenumbers_cm-1": "23 55 89 105 126 142 162 169 175 189 213 317 361 364 437 465 556 604 622 631 670 694 759 818 821 836 885 899 914 952 964 972 980 1046 1086 1106 1168 1218 1258 1287 1341 1362 1404 1436 1482 2922 3001 3002 3017 3025 3029 3108 3115 3155", "structure_Å": "Ni1 0.00 0.00 1.27; C2 0.22 -0.15 3.31; H3 -0.73 0.12 3.78; H4 0.60 -1.15 3.52; C5 1.07 0.85 2.83; H6 0.77 1.90 2.94; C7 2.43 0.60 2.30; H8 2.82 -0.37 2.65; H9 3.14 1.40 2.55; C10 -2.71 -0.58 1.64; C11 -3.67 0.40 2.06; H12 -3.40 1.44 2.27; C13 -4.77 -0.29 2.71; H14 -5.60 0.19 3.21; C15 -4.53 -1.65 2.66; H16 -5.16 -2.43 3.10; C17 -3.25 -1.87 2.00; H18 -2.60 -2.73 2.23; Ni(s) 0.25 0.03 -1.34; Al(s) -0.29 2.04 0.02; Al(s) 2.20 0.45 0.24; Al(s) -1.82 -0.37 -0.13; Al(s) 0.54 -2.02 0.07; Al(s) -4.23 1.14 0.00; Al(s) -3.43 -2.70 -0.03"}}, "doubts": ["Some of these results are doubtful; see the notes after them."], "notes_on_the_results": {"doubts": ["Ni(cyclo[CCHCHCHCH])(CH2CHCH2)* has a ring that lies on the slab, and holds its Ni by only one carbon, so it's well on the way to splitting.", "On a rigid slab the saddle has no imaginary mode, so its lowest one is left out of the rates."]}, "run_times": ["a search for a fragment's poses with the learned potential PET-MAD (102 atoms): 973 s on 16 vCPUs (AMD EPYC).", "a search for a step's saddles with the learned potential PET-MAD (102 atoms): 1,273 s on 16 vCPUs (Intel Xeon).", "rev-vdW-DF2 search for a saddle and its ends in our DFT code, with the learned potential PET-MAD choosing the steps, 2 runs (102 atoms): 693 to 754 s each on 16 vCPUs (AMD EPYC, Intel Xeon).", "rev-vdW-DF2 relaxation of a slab in our DFT code (84 atoms): 53 s on 16 vCPUs (Intel Xeon).", "rev-vdW-DF2 single point on a slab in our DFT code, with a search for lower electronic states, 3 runs (84 to 102 atoms): 25 to 516 s each on 16 vCPUs (AMD EPYC, Intel Xeon).", "r²SCAN+rVV10 single point on a slab in our DFT code, with a search for lower electronic states, 2 runs (84 to 102 atoms): 214 to 235 s each on 16 vCPUs (Intel Xeon).", "optB88-vdW single point on a slab in our DFT code, with a search for lower electronic states, 2 runs (84 to 102 atoms): 37 to 59 s each on 16 vCPUs (AMD EPYC, Intel Xeon).", "RPBE single point on a slab in our DFT code, with a search for lower electronic states, 2 runs (84 to 102 atoms): 43 to 58 s each on 16 vCPUs (AMD EPYC, Intel Xeon).", "searches for saddles and their ends with a learned potential, and not DFT (102 atoms): 31 s on one shared H100.", "rev-vdW-DF2 force constants of an adsorbate by finite differences in our DFT code, 3 runs (102 atoms): 423 to 1,181 s each on 16 vCPUs (AMD EPYC, Intel Xeon)."]}